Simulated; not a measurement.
{"formula": "CaSeO3", "space_group": "P2_1/c", "property": "Seebeck coefficient against doping and temperature", "of": {"carriers": "holes"}, "method": {"name": "Boltzmann equation at a constant relaxation time, on r²SCAN's bands with spin–orbit coupling", "program": "The DFT code and BoltzTraP2 26.3.1"}, "notes": ["BoltzTraP2 interpolated the bands from 261 k-points that symmetry leaves distinct, and misses further points near the edges by about 1 meV.", "Each mass is that of one parabolic band with as many holes and the same conductivity or Seebeck coefficient.", "The values without an axis are for grains of all orientations side by side. In so low a symmetry the axes are the conductivity's principal ones, which are found anew at each doping and temperature.", "While one sign of carrier conducts, the coefficient depends on how the relaxation time changes with energy, and not on its length. The second set of values has scattering in proportion to the density of states, which in doped crystals missed measurements by more, nearly always falling short, and sometimes had the wrong sign.", "Doping only moves the Fermi level in the static crystal's bands, which is crude at 10²¹ per cm³. Phonon drag and polarons are left out, and whether the crystal can be so doped or so heated isn't calculated.", "The remaining notes are on the crystal's structure and ground state.", "The gap in r²SCAN is typically 20 to 30% too narrow, by our tests."], "caution": "Some of these results are doubtful; see the notes after them.", "structure": {"cell": {"a": 6.4, "b": 6.795, "c": 8.184, "beta": 127.21}, "sites": [["Ca", "4e", 0.1502, 0.1282, 0.3757], ["Se", "4e", 0.3548, 0.6624, 0.5976], ["O", "4e", 0.0862, 0.6853, 0.9812], ["O", "4e", 0.2108, 0.028, 0.9307], ["O", "4e", 0.3972, 0.5837, 0.8129]], "relaxed_in": "r²SCAN", "starting_structure": "a calculated one from the Materials Project"}, "values": {"net_doping_per_cm3": [1e+18, 1e+19, 1e+20, 1e+21], "seebeck_coefficient_microvolt_per_K": {"300 K": [760, 562, 364, 172], "600 K": [815, 616, 418, 219], "900 K": [833, 635, 436, 235]}, "seebeck_coefficient_with_scattering_by_density_of_states_microvolt_per_K": {"300 K": [727, 529, 334, 160], "600 K": [817, 619, 421, 228], "900 K": [844, 646, 448, 249]}, "seebeck_coefficient_by_axis_microvolt_per_K": {"best conducting": {"300 K": [776, 577, 379, 186], "600 K": [827, 629, 430, 230], "900 K": [841, 643, 444, 242]}, "second": {"300 K": [728, 530, 331, 133], "600 K": [769, 571, 372, 170], "900 K": [792, 594, 395, 194]}, "third": {"300 K": [725, 526, 329, 139], "600 K": [784, 585, 387, 189], "900 K": [813, 615, 417, 218]}}, "conductivity_over_relaxation_time_1e18_per_ohm_m_s": {"300 K": [0.0062, 0.062, 0.62, 6.0], "600 K": [0.0055, 0.055, 0.55, 5.4], "900 K": [0.005, 0.05, 0.49, 4.8]}, "conductivity_over_relaxation_time_by_axis_1e18_per_ohm_m_s": {"best conducting": {"300 K": [0.013, 0.13, 1.3, 13], "600 K": [0.013, 0.13, 1.3, 13], "900 K": [0.012, 0.12, 1.2, 12]}, "second": {"300 K": [0.0036, 0.036, 0.36, 3.1], "600 K": [0.0023, 0.023, 0.23, 2.0], "900 K": [0.0017, 0.017, 0.17, 1.5]}, "third": {"300 K": [0.0024, 0.023, 0.23, 1.9], "600 K": [0.0016, 0.016, 0.16, 1.4], "900 K": [0.0013, 0.013, 0.12, 1.2]}}, "fermi_level_below_the_valence_band_top_eV": {"300 K": [-0.17, -0.11, -0.05, 0.02], "600 K": [-0.38, -0.26, -0.14, -0.01], "900 K": [-0.61, -0.43, -0.25, -0.06]}, "conductivity_mass_in_electron_masses": {"300 K": [4.5, 4.5, 4.6, 4.7], "600 K": [5.1, 5.1, 5.1, 5.2], "900 K": [5.7, 5.7, 5.7, 5.9]}, "seebeck_mass_in_electron_masses": {"300 K": [7.9, 7.9, 7.8, 7.5], "600 K": [6.0, 6.0, 6.0, 5.6], "900 K": [4.6, 4.6, 4.6, 4.3]}, "highest_power_factor_over_relaxation_time_1e10_W_per_m_K2_s": {"300 K": 18, "600 K": 26, "900 K": 27}, "doping_at_that_power_factor_per_cm3": {"300 K": 1e+21, "600 K": 1e+21, "900 K": 1e+21}, "seebeck_coefficient_at_that_power_factor_microvolt_per_K": {"300 K": 172, "600 K": 219, "900 K": 235}, "gap_of_these_bands_eV": 4.81}, "ground_state": {"method": "r²SCAN", "program": "dft", "energy_above_hull_meV_per_atom": 0, "magnetic_order": "none"}, "notes_on_the_results": {"notes": ["The bands have a gap of 4.81 eV, against a gap of 4.82 eV without spin–orbit coupling.", "Within 0.3 eV of their top, the valence bands have maxima at the zone-boundary point k = (0.5, 0.5, −0.5) (one valley, shared by 2 bands). Here k is in the reciprocal axes of the conventional cell. Valleys with a barrier of under 15 meV between them count as one.", "The highest power factor is sought among the dopings of 10¹⁷ to 10²¹ per cm³ that give the coefficient the carriers' own sign, and leave the Fermi level within 0.5 eV of the gap. At 300, 600 and 900 K it is still rising at one of those limits.", "The remaining notes are on the crystal's structure and ground state.", "Learned potentials relaxed some other structures of this formula and put them higher, and DFT didn't calculate them, so one may still be lower."], "on_the_method": {"known_error": "In our only tests with gaps over 1 eV in r²SCAN, on three oxides and TiCoSb, whose gaps reach 2.2 eV, it fell short of all 14 measured coefficients, typically by a third."}}, "run_times": {"this_property": ["r²SCAN+SOC single point with band energies, 4 runs (20 atoms, 36 k-points): from 25 s (bands at 13 k-points) to 1.8 min (bands at 119 k-points) on 16 vCPUs (AMD EPYC), summing to 4.0 min.", "BoltzTraP2, band interpolation and Boltzmann transport (20 atoms, 17 bands, 261 irreducible k-points): 4 s on 4 vCPUs (AMD EPYC).", "BoltzTraP2, band interpolation and search for valleys (20 atoms, 17 bands, 261 irreducible k-points): 2 s on 4 vCPUs (AMD EPYC).", "Together these used 65 vCPU-minutes."]}}